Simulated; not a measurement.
{"formula": "Bi2PdO5", "space_group": "Pnma", "property": "refractive index and optical absorption", "method": {"name": "r²SCAN by independent particles, moved to HSE06's gap, without excitons, local fields, phonons or spin–orbit coupling", "program": "dft", "known_error": "In our tests on 54 crystals with direct gaps over 1.2 eV, it missed the refractive index measured below the gap by 3% on average, while Abbe numbers were about a quarter too high, and absorption near the edge was often only half the measured."}, "notes": ["The onsets share the error of HSE06's gap. We have no test on such crystals, and in our tests on nine compounds of Pd, Pt or Ir without moments, none an oxide, fluoride or chloride, HSE06 missed the measured gap by 0.3 eV on average, either way."], "caution": "Some of these results are doubtful; see the notes after them.", "structure": {"cell": {"a": 8.382, "b": 3.838, "c": 14.818}, "sites": [["Bi", "4c", 0.1523, 0.25, 0.0669], ["Bi", "4c", 0.199, 0.25, 0.7543], ["Pd", "4c", 0.0684, 0.25, 0.4278], ["O", "4c", 0.1925, 0.25, 0.3155], ["O", "4c", 0.2669, 0.25, 0.4955], ["O", "4c", 0.3631, 0.25, 0.1476], ["O", "4c", 0.3957, 0.25, 0.6651], ["O", "4c", 0.4275, 0.25, 0.9574]], "relaxed_in": "r²SCAN", "starting_structure": "a calculated one from the Alexandria database"}, "values": {"refractive_index_at_long_wavelengths": 2.87, "electronic_permittivity": 8.24, "refractive_index_at_589_nm": 2.54, "refractive_index_at_589_nm_by_polarisation": {"along a": 2.83, "along b": 2.33, "along c": 2.79}, "birefringence_at_long_wavelengths": 0.734, "birefringence_at_589_nm": 0.498, "abbe_number": null, "onset_of_direct_absorption_at_1_per_μm_eV": 1.46, "onset_above_band_gap_eV": 0.46, "onset_of_direct_absorption_at_10_per_μm_eV": 1.79, "direct_absorption_at_589_nm_per_μm": 13, "efficiency_of_an_ideal_solar_cell_0.5_μm_thick_by_direct_absorption_percent": 19.8}, "ground_state": {"method": "r²SCAN", "program": "dft", "energy_above_hull_meV_per_atom": 106, "magnetic_order": "none"}, "notes_on_the_results": {"notes": ["Every transition is moved up by 0.88 eV, which makes the least direct gap 1.38 eV, as in HSE06. The band gap in HSE06 is 1.00 eV, and without phonons nothing is absorbed between the two.", "The transition across r²SCAN's least direct gap, at Γ, is weak: its Kane energy 2|p|²/m is 0.04 eV, as a mean over polarisations (0.00 along a, 0.00 along b and 0.11 along c). The first transition at that point whose mean Kane energy is 1 eV or more lies 0.44 eV higher.", "Some polarisation reaches 1 per μm at 1.38 eV, and at 1.50 eV all of them do, a spread of 0.12 eV. By axis, it is first reached at 1.46 eV along a, 1.50 eV along b and 1.38 eV along c. In between, the strongest absorption falls back to 1.7 per μm, at 1.47 eV.", "Up to 8 eV, the mean ε₂, smoothed by 0.1 eV, has peaks of 8.0 at 1.9 eV, 5.9 at 2.7 eV, 5.3 at 3.4 eV and 8.9 at 5.9 eV.", "Light of 589 nm lies above the direct gap, so the index there is the real part of a complex one, which we haven't tested and which can change fast with the wavelength. The mean index rises by 0.0097 from 656 to 486 nm, for an Abbe number of 159.3, which doesn't count, since the crystal absorbs at or near those wavelengths.", "Sunlight (AM1.5G) offers 48.1 mA/cm² above the band gap of 1.00 eV, of which a film 500 nm thick on a mirror, with no reflection at its front, absorbs 30.6 by direct transitions. With only the radiative loss of a perfect absorber with that gap, a film's efficiency would be 19.8%. With so indirect a gap a real film also absorbs with a phonon's help, as silicon does, and could be far more efficient. That is as uncertain as the absorption near the edge.", "The shift exceeds the gap that it corrects, so the strength of the absorption near the edge is uncertain. If p, d or f levels of Bi form a band edge, spin–orbit coupling mixes them, which can brighten a weak or forbidden transition, though not one that parity forbids, and can shrink the spread between polarisations.", "The remaining notes are on the crystal's structure and ground state.", "The crystal's relaxation moved far from the starting structure.", "The ground state's band edges weren't searched for again with spin–orbit coupling, so its gap with that may be too wide.", "In r²SCAN, a gap as narrow as this crystal's is often half the real one, or less."]}, "run_times": {"this_property": ["HSE06 single point with band energies (32 atoms, 32 k-points, bands at 7 k-points): 79 s on 32 vCPUs (Intel Xeon).", "r²SCAN single point with independent-particle optics (32 atoms, 72 k-points, 276 bands, k·p interpolation between the k-points): 72 s on 16 vCPUs (AMD EPYC).", "r²SCAN single point with independent-particle optics (32 atoms, 72 k-points, 1 k-point for the optics, 62 empty bands): 26 s on 16 vCPUs (AMD EPYC).", "Together these used 68 vCPU-minutes."]}}